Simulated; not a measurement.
{"formula": "HfZrO4", "space_group": "P2_1", "property": "barrier to an ion's migration", "of": {"ion": "O", "charge": -2, "mechanism": "vacancy", "path": "the easiest"}, "method": {"name": "HSE06 in a supercell, on paths from nudged elastic bands in the learned potential PET-MAD", "program": "The DFT code, with UPET 0.3.1 and ASE 3.30 for the paths", "known_error": "In our tests on 21 barriers of charged defects in insulators, nearly all of them vacancies, HSE06 missed the measured one by 0.16 eV on average and was too low in 17, where r²SCAN missed by 0.13 eV."}, "notes": ["The barrier is the least energy, above the lowest form of one isolated vacancy, at which the hops that were found join into an endless path. The energy to make the vacancy, its binding to other defects, and zero-point motion are left out.", "The supercell has 48 atoms and repeats every 8.9 Å, with the crystal's lattice held. The vacancy is made by removing O²⁻, against a uniform background charge, so no polaron goes with it. The lattice is r²SCAN's, and HSE06's own could give another barrier. The potential has no notion of charge, so its own energies may be those of another charge.", "The potential's own values come from structures that the learned potential PET-MAD relaxed and DFT didn't. The potential was trained on r²SCAN, and has no notion of charge.", "HSE06 samples the supercell's whole zone with one special k-point.", "Within one search, any second potential only recalculates the energies, with no atom moved, and its figures aren't given here.", "An element's sites are numbered in the order in which the structure lists them.", "Fixed settings of the search for hops, unless a run says otherwise: BFGS relaxes the defect's forms to 0.015 eV/Å or for 150 steps, whichever comes first. A band starts with 5 to 9 images between its ends, and has springs of 1 eV/Å² and the improved tangent. FIRE moves it to 0.3 eV/Å or for 25 steps, and then, with its top image climbing and looser limits for the others, to 0.04 eV/Å or for 80 steps. A band that passes a resting place is split there. A top image that hasn't settled is then moved on its own, by BFGS. A hop is given up if its ends relax to other places, if over 0.12 eV/Å is left on its top image, or if an atom jumps over 2.2 Å between images. In a larger cell BFGS relaxes each form and saddle to 0.01 eV/Å or for 110 steps, with a saddle kept from moving along its band. Any band still running 120 minutes into the search is stopped, and so is any relaxation at 180 minutes.", "Fixed settings of DFT's correction of a hop: it takes up to 10 quasi-Newton steps, which start from the potential's force constants and move no atom over 0.2 Å. They end once the next is predicted to change the energy by under 0.02 eV, or 0.06 after the last that is allowed, and that change is added. A saddle whose first forces reach 0.15 eV/Å (rms) is also tested by a step off it, if any step is left. HSE06 takes its own such steps after the semilocal functional's, from that one's geometry and force constants wherever it has settled the cell.", "The values leave out spin–orbit coupling.", "The remaining notes are on the crystal's structure and ground state.", "The gap in r²SCAN is typically 20 to 30% too narrow, by our tests."], "caution": "Some of these results are doubtful; see the notes after them.", "values": {"barrier_eV": 0.66, "path_crosses_the_crystal": "along b", "hops_calculated_in_DFT": [{"between": "O4 and O1", "length_Å": 2.54, "saddle_above_the_lowest_form_eV": 0.62}, {"between": "O4 and O3", "length_Å": 2.8, "direction": "along ⟨021⟩", "saddle_above_the_lowest_form_eV": 0.65}, {"between": "O4 and O3", "length_Å": 2.84, "direction": "along ⟨021⟩", "saddle_above_the_lowest_form_eV": 0.66}, {"between": "O3 and O2", "length_Å": 2.53, "saddle_above_the_lowest_form_eV": 0.71}, {"between": "O4 and O3", "length_Å": 2.72, "saddle_above_the_lowest_form_eV": 0.73}, {"between": "O4 and O3", "length_Å": 2.73, "saddle_above_the_lowest_form_eV": 0.74}, {"between": "O4 and O1", "length_Å": 2.82, "saddle_above_the_lowest_form_eV": 0.83}, {"between": "O3 and O2", "length_Å": 2.85, "saddle_above_the_lowest_form_eV": 0.86}, {"between": "O4 and O4", "length_Å": 2.98, "saddle_above_the_lowest_form_eV": 0.93}], "energy_above_the_lowest_form_eV": {"O4": 0.0, "O3": 0.03, "O1": 0.19, "O2": 0.3}, "neighbours_of_the_moving_ion": {"at_the_limiting_saddle": "1 Hf at 2.00 Å and 1 Zr at 2.00 Å", "nearest_other_atom_there": "O at 2.57 Å", "nearest_Hf_there_had_they_not_moved": "2.00 Å", "nearest_Hf_when_it_is_on_its_lattice_site": "1 at 2.14 Å"}, "by_the_learned_potential_alone": {"barrier_without_size_correction_eV": null, "energies_along_the_limiting_hop_without_size_correction_eV": [0.0, 0.11, 0.34, 0.59, 0.79, 0.53, 0.08], "limiting_hop_bows_by_Å": 0.3}}, "structure": {"cell": {"a": 5.051, "b": 5.078, "c": 5.267, "beta": 90.03}, "sites": [["Hf", "2a", 0.2324, 0, 0.032], ["Zr", "2a", 0.2341, 0.5011, 0.4687], ["O", "2a", 0.0367, 0.2498, 0.7327], ["O", "2a", 0.0386, 0.7501, 0.7709], ["O", "2a", 0.428, 0.1387, 0.3662], ["O", "2a", 0.4338, 0.6433, 0.133]], "relaxed_in": "r²SCAN", "starting_structure": "an ordered model of a disordered alloy, made by putting other elements into a structure from the Materials Project or the Crystallography Open Database and relaxing it with the learned potential PET-OMat"}, "ground_state": {"method": "r²SCAN", "program": "dft", "energy_above_hull_meV_per_atom": 19, "magnetic_order": "none"}, "notes_on_the_results": {"notes": ["As the potential relaxes it in this supercell, without DFT, the vacancy is lowest at O4. It is 0.07 eV higher at O3, 0.28 eV higher at O1 and 0.34 eV higher at O2.", "The barrier isn't corrected for the strain between the defect and its periodic copies, which is often worth 0.1 eV. The potential's correction, from a cell of 288 atoms (14.6 Å), wasn't applied, since the potential is too far from HSE06 here. By a sum over point charges, the charge's interaction with its copies makes the barrier too high by about 0.7 eV divided by the static permittivity, which wasn't calculated.", "For comparison, r²SCAN by the DFT code puts the limiting saddle 0.68 eV above the same form of the vacancy, in the same supercell, where HSE06 has 0.66.", "On the vacancy as r²SCAN had relaxed it, HSE06 found forces of 0.12 eV/Å (rms), and took 1 step, which moved atoms by up to 0.04 Å. On the saddle as r²SCAN had relaxed it, HSE06 found forces of 0.12 eV/Å (rms), and took 1 step, which moved atoms by up to 0.03 Å.", "The potential's own barrier has no value, since the top of a hop that may decide the barrier changes from 0.79 to 0.62 eV between supercells of 48 and 288 atoms. Taken as they stand, its energies give 0.79 eV in this supercell.", "The search follows a limited number of forms and hops, and can miss a lower path. Of 31 candidate hops, 14 were followed to a saddle."]}, "run_times": {"this_property": ["HSE06 single point, 27 runs: from 8 s (12 atoms, 3×3×3 k-mesh) to 68 s (47 atoms, 1 k-point, charged cell) on 16 vCPUs, summing to 10 min.", "r²SCAN single point, 29 runs: from 4 s (12 atoms, 3×3×3 k-mesh) to 17 s (47 atoms, 1 k-point, charged cell) on 4 vCPUs, summing to 5.8 min.", "The learned potential PET-MAD, relaxations and nudged elastic bands for a vacancy's hops (47 atoms, at least 14 paths, minima and saddles relaxed again with 287 atoms): 25 min on 16 vCPUs (Intel Xeon).", "The learned potential PET-MAD, finite-difference Hessian to precondition DFT's steps, 13 runs (47 atoms): 32 to 45 s each on 4 vCPUs (AMD EPYC), summing to 8.9 min.", "Together these used 10 vCPU-hours."]}}